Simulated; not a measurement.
{"formula": "Ti3BO", "space_group": "Cmcm", "property": "plasma frequency and Fermi velocity", "method": {"name": "r²SCAN", "program": "The DFT code and BoltzTraP2 26.3.1", "known_error": "In our tests on 28 metals, its plasma frequencies missed the measured ones by 13% in the median and were mostly too high, most of all in the magnets Fe and FeSn, at 1.7 and 2.6 times the measured."}, "notes": ["BoltzTraP2 interpolated the bands from 306 irreducible k-points. The sums over the Fermi surface are at 300 K, without spin–orbit coupling. The plasma frequency is Drude's, unscreened. All electrons are taken to have one mean free path λ, which isn't calculated. Correlations that make electrons heavier are left out."], "structure": {"cell": {"a": 3.086, "b": 9.886, "c": 7.517}, "sites": [["Ti", "4c", 0, 0.0759, 0.25], ["Ti", "8f", 0, 0.3592, 0.0644], ["B", "4c", 0, 0.7406, 0.25], ["O", "4a", 0, 0, 0]], "relaxed_in": "r²SCAN", "starting_structure": "a calculated one from the Alexandria database"}, "values": {"plasma_frequency_eV": 3.06, "rms_fermi_velocity_1e5_m_per_s": 2.6, "resistivity_times_mean_free_path_1e-16_ohm_m2": 14.7, "lowest_plasma_frequency_eV": 2.76, "highest_plasma_frequency_eV": 3.48, "resistivity_times_mean_free_path_along_best_axis_1e-16_ohm_m2": 11.2, "resistivity_times_mean_free_path_along_worst_axis_1e-16_ohm_m2": 18.0}, "ground_state": {"method": "r²SCAN", "program": "dft", "energy_above_hull_meV_per_atom": 18, "magnetic_order": "none"}, "notes_on_the_results": {"notes": ["The plasma frequency is 3.48 eV along a, 2.90 along c and 2.76 along b, with a root mean square of 3.06. On their own k-mesh, these sums have 0.61 states per eV and atom at the Fermi level.", "The resistivity times λ is 11.2 × 10⁻¹⁶ Ω m² along a, 16.8 along c and 18.0 along b, with a harmonic mean of 14.7."]}, "run_times": {"this_property": ["r²SCAN single point with band energies, 3 runs (10 atoms, 432 k-points): from 9 s (bands at 120 k-points) to 13 s (bands at 306 k-points) on 16 vCPUs, summing to 32 s.", "BoltzTraP2, band interpolation and Boltzmann transport, 2 runs (10 atoms, 7 bands): 3 s (120 irreducible k-points) and 3 s (306 irreducible k-points) on 4 vCPUs (AMD EPYC).", "Together these used 8.9 vCPU-minutes."]}}